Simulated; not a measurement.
{"formula": "PdSe2", "space_group": "C2/c", "property": "band gap under pressure", "method": {"name": "r²SCAN, from cells of slightly less and more volume with the shape and atoms relaxed, at 0 K", "program": "dft", "known_error": "In our tests of r²SCAN on nine mostly stiff crystals without moments, the gap's dE/d ln V was on average 1.0 eV from the measured one and its dE/dP 7 meV per GPa, though a soft crystal's error per GPa can be many times that."}, "caution": "The crystal's structure or ground state is in some doubt; see the notes after the results.", "structure": {"cell": {"a": 10.95, "b": 4.184, "c": 6.712, "beta": 124.91}, "sites": [["Pd", "4c", 0.25, 0.25, 0], ["Se", "8f", 0.109, 0.1623, 0.556]], "relaxed_in": "r²SCAN", "starting_structure": "a calculated one from the Open Quantum Materials Database"}, "values": {"gap_slope_with_pressure_meV_per_GPa": -31.2, "gap_slope_with_log_volume_eV": 1.53, "least_direct_gap_slope_with_log_volume_eV": 4.79, "hydrostatic_bulk_modulus_GPa": 49.0}, "ground_state": {"method": "r²SCAN", "program": "dft", "energy_above_hull_meV_per_atom": 0, "band_gap_eV": 0.14, "magnetic_order": "none"}, "notes_on_the_results": {"notes": ["With 1% less and more volume (steps of 0.01 in ln V), and the shape and atoms relaxed, the pressure changes by +0.50 and −0.48 GPa, which is a bulk modulus of 49.0 GPa. Each 1% of volume changes a by 0.08%, b by 0.75% and c by 0.21%, and the angles too.", "The r²SCAN gap changes by −15 meV when squeezed and by +16 meV when stretched, so dE/d ln V is 1.53 eV and dE/dP is −31.2 meV per GPa.", "The least direct gap changes by −50 meV when squeezed and by +46 meV when stretched, so its dE/d ln V is 4.79 eV and its dE/dP is −97.6 meV per GPa.", "The remaining notes are on the crystal's structure and ground state.", "In r²SCAN, a gap as narrow as this crystal's is often half the real one, or less."]}, "run_times": {"this_property": ["r²SCAN relaxation in a fixed cell, 7 runs (6 atoms, 288 k-points): from 6 s (1 step) to 27 s (4 steps) on 16 vCPUs, summing to 87 s.", "r²SCAN single point with band energies, 3 runs (6 atoms, 192 k-points): from 5 s to 9 s (both of those: bands at 257 k-points) on 16 vCPUs, summing to 20 s.", "Together these used 29 vCPU-minutes."]}}